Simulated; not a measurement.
{"formula": "Cu2AuF8", "space_group": "P-1", "property": "phonon spectrum", "method": {"name": "harmonic phonons by finite displacements in r²SCAN+rVV10", "program": "The DFT code for the forces and phonopy 4.13 for the interpolation, with our own scripts for the force constants and sums", "known_error": "In our tests on crystals that r²SCAN makes magnetic metals, the highest optical frequency at Γ, without any longitudinal shift, was typically 4% from the measured one and at worst 19% (12 crystals), but it gave a stable ferromagnet (hcp Co) a large imaginary mode in two programs."}, "notes": ["The force constants are from frozen waves at 8 distinct wavevectors, on a superlattice that is at least 10 Å across. The softest waves were calculated again with more k-points.", "The electrons are smeared by 0.15 eV, which weakens any anomaly that comes from the Fermi surface.", "The sums over the modes are given whether or not the crystal survives to each temperature, and leave out anharmonicity, thermal expansion, the electrons' part and the spins' part.", "The k-points can move a metal's low modes far: in our tests a denser mesh raised one by half in one metal, and made a large imaginary one real in another.", "The spectrum is that of this magnetic state, and weak moments that the real metal lacks could hide an instability.", "An instability that the Fermi surface causes between the calculated wavevectors could be missed, as could a weak one to a uniform strain.", "The Debye temperature is that of a Debye spectrum with the same mean frequency, and can lie far from the usual one, which rests on the sound waves.", "A negative frequency is an imaginary one.", "Wavevectors q are in the reciprocal axes of the conventional cell.", "The values leave out spin–orbit coupling.", "The remaining notes are on the crystal's structure and ground state.", "Without a U, r²SCAN+rVV10 can turn an insulating oxide or halide with moments into a metal.", "r²SCAN+rVV10 can give a metal moments that are too large, or that the real one lacks, and can choose the wrong order."], "caution": "Some of these results are doubtful; see the notes after them.", "values": {"has_imaginary_modes": false, "highest_frequency_cm-1": 561, "optical_frequencies_at_gamma_cm-1": [87, 88, 100, 126, 136, 166, 175, 183, 187, 201, 201, 223, 229, 230, 267, 270, 303, 324, 348, 357, 390, 404, 421, 466, 485, 508, 519, 523, 546, 551], "frequencies_at_zone_boundary_cm-1": {"q = (0, 1/2, 0)": [38, 48, 66, 84, 88, 101, 103, 140, 170, 170, 180, 187, 199, 212, 230, 232, 233, 243, 295, 297, 315, 322, 350, 390, 413, 420, 455, 503, 513, 519, 521, 550, 559], "q = (1/2, 0, 1/2)": [38, 51, 65, 79, 90, 111, 115, 146, 162, 174, 177, 189, 196, 212, 213, 230, 248, 262, 263, 308, 313, 325, 341, 385, 414, 435, 436, 508, 510, 513, 521, 550, 557], "q = (0, 0, 1/2)": [45, 52, 56, 67, 87, 90, 127, 152, 164, 172, 185, 198, 210, 213, 221, 225, 238, 248, 282, 303, 313, 319, 352, 394, 410, 422, 466, 486, 515, 515, 517, 547, 556], "q = (1/2, 0, 0)": [45, 54, 67, 96, 99, 109, 121, 126, 155, 162, 172, 178, 183, 212, 228, 236, 242, 252, 284, 285, 324, 328, 358, 390, 405, 436, 437, 502, 509, 515, 525, 548, 557], "q = (1/2, 1/2, 0)": [48, 53, 71, 85, 95, 115, 115, 143, 144, 164, 165, 185, 199, 218, 226, 227, 253, 259, 265, 304, 309, 332, 338, 394, 412, 438, 445, 498, 504, 517, 523, 548, 557], "q = (0, 1/2, 1/2)": [54, 63, 67, 79, 101, 106, 121, 126, 156, 175, 182, 193, 197, 212, 222, 225, 238, 238, 272, 305, 324, 342, 350, 387, 408, 421, 455, 497, 512, 519, 524, 551, 555], "q = (1/2, 1/2, 1/2)": [69, 76, 83, 91, 103, 116, 117, 124, 159, 169, 181, 181, 189, 204, 215, 230, 238, 256, 279, 298, 316, 340, 351, 390, 403, 440, 443, 498, 501, 518, 521, 546, 561]}, "dispersion_cm-1": {"(ζ, 0, 0)": {"ζ = 0": [0, 0, 0, 87, 88, 100, 126, 136, 166, 175, 183, 187, 201, 201, 223, 229, 230, 267, 270, 303, 324, 348, 357, 390, 404, 421, 466, 485, 508, 519, 523, 546, 551], "ζ = 1/4*": [26, 36, 52, 91, 94, 109, 122, 133, 152, 165, 172, 179, 208, 212, 224, 232, 235, 258, 276, 294, 325, 338, 357, 390, 405, 425, 453, 495, 509, 517, 524, 548, 554], "ζ = 1/2": [45, 54, 67, 96, 99, 109, 121, 126, 155, 162, 172, 178, 183, 212, 228, 236, 242, 252, 284, 285, 324, 328, 358, 390, 405, 436, 437, 502, 509, 515, 525, 548, 557]}, "(0, ζ, 0)": {"ζ = 0": [0, 0, 0, 87, 88, 100, 126, 136, 166, 175, 183, 187, 201, 201, 223, 229, 230, 267, 270, 303, 324, 348, 357, 390, 404, 421, 466, 485, 508, 519, 523, 546, 551], "ζ = 1/4*": [-25, 25, 54, 85, 96, 100, 109, 145, 162, 171, 185, 190, 194, 217, 225, 227, 233, 246, 286, 306, 316, 333, 352, 392, 408, 420, 460, 496, 512, 520, 524, 548, 552], "ζ = 1/2": [38, 48, 66, 84, 88, 101, 103, 140, 170, 170, 180, 187, 199, 212, 230, 232, 233, 243, 295, 297, 315, 322, 350, 390, 413, 420, 455, 503, 513, 519, 521, 550, 559]}, "(0, 0, ζ)": {"ζ = 0": [0, 0, 0, 87, 88, 100, 126, 136, 166, 175, 183, 187, 201, 201, 223, 229, 230, 267, 270, 303, 324, 348, 357, 390, 404, 421, 466, 485, 508, 519, 523, 546, 551], "ζ = 1/4*": [22, 31, 47, 75, 83, 110, 115, 148, 164, 179, 181, 190, 196, 214, 225, 232, 236, 245, 281, 304, 316, 333, 356, 392, 407, 422, 466, 485, 510, 517, 521, 547, 554], "ζ = 1/2": [45, 52, 56, 67, 87, 90, 127, 152, 164, 172, 185, 198, 210, 213, 221, 225, 238, 248, 282, 303, 313, 319, 352, 394, 410, 422, 466, 486, 515, 515, 517, 547, 556]}}, "density_of_states": {"bin_width_cm-1": 40, "percent_of_modes": [2, 8, 10, 7, 11, 13, 6, 6, 7, 3, 6, 3, 9, 9, 0]}, "mean_frequency_cm-1": 277, "mean_frequency_by_element_cm-1": {"Cu": 242, "Au": 143, "F": 303}, "debye_temperature_of_the_mean_frequency_K": 532, "widest_gap_cm-1": 21, "branch_groups": [{"branches": 23, "range_cm-1": [0, 364], "kinetic_energy_percent": {"F": 68, "Cu": 20, "Au": 12}}, {"branches": 1, "range_cm-1": [385, 394], "kinetic_energy_percent": {"F": 71, "Cu": 29}}, {"branches": 3, "range_cm-1": [402, 466], "kinetic_energy_percent": {"F": 87, "Cu": 12}}, {"branches": 4, "range_cm-1": [485, 527], "kinetic_energy_percent": {"F": 83, "Cu": 17}}, {"branches": 2, "range_cm-1": [546, 561], "kinetic_energy_percent": {"F": 85, "Au": 14}}], "zero_point_energy_meV_per_atom": 51.5, "vibrational_free_energy_meV_per_atom": {"50 K": 51, "100 K": 48, "200 K": 35, "298 K": 13, "600 K": -93, "1000 K": -291}, "vibrational_entropy_J_per_K_mol_atoms": {"50 K": 2.8, "100 K": 7.8, "200 K": 17.5, "298 K": 25.3, "600 K": 41.1, "1000 K": 53.5}, "isochoric_heat_capacity_J_per_K_mol_atoms": {"50 K": 4.6, "100 K": 10.4, "200 K": 17.7, "298 K": 20.9, "600 K": 23.8, "1000 K": 24.5}, "isochoric_specific_heat_at_298_K_J_per_g_K": 0.484, "mean_on_site_force_constant_N_per_m": {"Cu": 296, "Au": 502, "F": 129}, "rms_displacement_along_one_axis_at_298_K_Å": null, "rms_displacement_along_one_axis_at_0_K_Å": null, "rms_displacement_by_axis_at_298_K_Å": null}, "structure": {"cell": {"a": 5.014, "b": 5.274, "c": 5.7, "alpha": 84.1, "beta": 89.73, "gamma": 70.09}, "sites": [["Cu", "2i", 0.2457, 0.4985, 0.6286], ["Au", "1a", 0, 0, 0], ["F", "2i", 0.1381, 0.284, 0.4166], ["F", "2i", 0.1792, 0.2683, 0.9069], ["F", "2i", 0.306, 0.7362, 0.8483], ["F", "2i", 0.3664, 0.7029, 0.3596]], "relaxed_in": "r²SCAN+rVV10", "starting_structure": "a calculated one from the Alexandria database"}, "ground_state": {"method": "r²SCAN+rVV10", "program": "dft", "energy_above_hull_meV_per_atom": 33, "magnetic_order": "antiferromagnetic", "kind_of_order_is_decided_in_this_method": false}, "notes_on_the_results": {"notes": ["No mode is imaginary at the wavevectors that were calculated. Between them the interpolation dips to 35i cm⁻¹ in a few modes, which is probably its own error. Calculated directly at q = (0, 1/5, 1/5), where it gave 34i, the lowest mode is 23 cm⁻¹.", "The zone's boundary is listed only where a wave doubles the cell. The softest mode there has 62% of its kinetic energy on F and 38% on Cu, and moves the atoms mostly along c. F moves furthest.", "The displacements are unsettled and may be far off, and the sums at 50 to 200 K are less sure than the rest, since they rest on the longest waves, which the interpolation makes too soft.", "It's calculated as a metal, without LO–TO splitting, so if the real crystal has a gap, the top of each band of modes may be too low.", "The forces are those of its calculated antiferromagnetic order at 0 K.", "The dispersion's lines are in the reciprocal axes of the conventional cell, and run from Γ up to the wave that doubles the primitive cell. A point with * is interpolated, which is least sure for the lowest branches, and can make a real mode imaginary. Here the interpolation may well make the lowest modes too soft.", "The remaining notes are on the crystal's structure and ground state.", "The crystal's relaxation began in space group C2/m with 11 atoms in the primitive cell, and didn't keep that symmetry.", "The magnetic order is undecided, since a start with parallel spins from this structure ends lower.", "Against the structure on which the magnetic orders were first compared, the lowest one's relaxation strains the crystal by up to 21.4% and shifts atoms by up to 1.04 Å.", "Relaxed from the crystal's structure, a start with parallel spins ends as low or lower, so the magnetic order is in doubt.", "The ground state's Fermi level lies about 0.2 eV above a gap of about 0.9 eV, with 2 electrons between them for every 22 atoms, and about 0.1 eV below a gap of about 0.5 eV, with 2 holes between them for every 22 atoms."]}, "run_times": {"this_property": ["r²SCAN+rVV10 single point, 201 runs (spin-polarised): from 50 s (22 atoms, 240 k-points) to 12 min (44 atoms, 288 k-points) on 16 vCPUs (Intel Xeon), summing to 12 h.", "r²SCAN+rVV10 single point, 17 runs (110 atoms, 54 k-points, spin-polarised): 2.2 to 7.0 min each on 32 vCPUs, summing to 77 min.", "phonopy, phonon spectrum and thermal properties from given force constants (11 atoms): 3 s on 4 vCPUs (AMD EPYC).", "phonopy, phonon density of states from given force constants (11 atoms): 1 s on 4 vCPUs (AMD EPYC).", "phonopy, phonon dispersion from given force constants (11 atoms): 1 s on 4 vCPUs (AMD EPYC).", "Together these used 236 vCPU-hours."]}}